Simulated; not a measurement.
{"formula": "ZnInGaO4", "crystal": "ordered InGaZnO4", "space_group": "R3m", "property": "how much a point defect lowers the lattice thermal conductivity", "of": {"defect": "Ag on Zn's site", "site": "3a (0, 0, -0.0004)", "charge": 1, "unpaired_electrons": 0, "guest's_distance_from_that_site_in_r²SCAN_Å": 0.15, "masses_amu": {"Ag": 107.9, "Zn": 65.4}, "1e20_per_cm3_as_percent_of_the_atoms": 0.12}, "series": ["Defects on Zn's site in ordered InGaZnO4, at a charge of +1, as scatterers of heat", "Ag on Zn's site in ordered InGaZnO4, at each charge, as a scatterer of heat", "Ag on Zn's site in different crystals, at a charge of +1, as a scatterer of heat"], "method": {"programs": "VASP 6.6.1 for the forces, phono3py 4.13 for three-phonon scattering and the Boltzmann equation, FourPhonon 1.3 for four-phonon scattering, and our own scripts for the sum over the three lowest branches, isotope scattering (by Tamura's formula), relaxations, force constants and T-matrix", "steps": ["The defect's spin and starting structure were taken from a separate search of ours in VASP, among several structures. By that search's energies in r²SCAN, set against HSE06's band edges, this is its stable charge for Fermi levels from 0 to 1.33 eV above the valence-band top, in a gap of 3.03 eV.", "It was relaxed in r²SCAN in supercells of 63 and 175 sites, and from r²SCAN's structure in HSE06 and in PBEsol in 63, each at that method's own lattice constants, in a uniform background charge. Its distances and stretching constants are given for the large supercell in r²SCAN, and for the small one in the other two.", "In each of those, force constants were calculated for the guest and its first neighbours, and for any far-moved or spin-bearing atoms and their neighbours, by moves of ±0.02 Å, with symmetry used for equivalent atoms. In r²SCAN's small supercell that was done for the nearest 15 atoms, out to about the second neighbours, and every method takes the outer ones' part from there. HSE06 and PBEsol take the change from the small supercell to the large one from r²SCAN. Further out, to about 9 Å, the change in the force constants comes from the defect's strain and the pure crystal's third-order constants.", "Each phonon's rate of scattering is the T-matrix's, which holds to all orders for one defect in an endless crystal (after Mingo and others, 2010). It's averaged over the defect's orientations, multiplied by the concentration, and added to the phonon's other rates. A rate that is given for a frequency is a weighted mean over the phonons within about 12% of it, each scaled to it as the fourth power (or within about 20% and as the square, for the pure crystal's). So near a sharp resonance it can be far from the rate at that very frequency. Mass and bonds interfere, so their separate parts don't add up to the whole. A resonance here is a frequency at which one scattering channel's phase shift rises through an odd multiple of π/2, where that channel scatters as strongly as it can. It may be sharp or very broad, and is counted only if the shift goes on by at least 0.1π before it falls back. The shifts are found with the crystal's spectrum smoothed over about 0.2% of its highest frequency, so a resonance that needs a sharper feature of that spectrum, such as a flat band's edge, isn't counted. In 200 tests on coarser grids of frequencies and wavevectors, 96% gave the same result within 3%. In the others the lowest resonance moved by up to 60%, or was found on only one grid.", "The pure crystal was relaxed in each method, at 0 K and with no thermal expansion. HSE06's was relaxed in r²SCAN with the hybrid's change in the forces and stress added, as found in a supercell of 63 atoms.", "Its harmonic force constants come from moving each atom by ±0.02 Å, in r²SCAN in a supercell of 224 atoms. HSE06's and PBEsol's are those, plus the method's own difference from r²SCAN in 63 atoms. Each supercell has one k-point, away from Γ, and a cutoff of 420 eV. The dipoles' long-range part has VASP's Born charges in PBEsol, and the electronic permittivity in r²SCAN from our DFT code. It's multiplied by 1.07 in HSE06 and 0.89 in PBEsol, as fitted to their distant force constants.", "Its third- and fourth-order constants were fitted to the forces in small, randomly shaken supercells, in r²SCAN and in PBEsol. HSE06 has no fit of its own. It takes r²SCAN's, with the third order multiplied by 0.97, the ratio of the two methods' cubic forces in one shaken supercell.", "The conductivity is the lattice's alone, with three-phonon, four-phonon and natural isotope scattering, and is a mean over directions unless one is named. Relaxation times were summed over a mesh of 4,761 wavevectors, except in the three lowest branches, which our own script summed over 6,000 distinct ones that crowd towards Γ. There the three- and four-phonon rates are interpolated, with the three-phonon ones near Γ calculated on meshes two and four times as fine. For longer waves than were calculated, both are taken to fall as the square of the frequency. What the full solution of the Boltzmann equation adds to the relaxation times' result was taken from a mesh of 729 wavevectors, and the tunnelling between branches was added."], "known_error": "This method missed our pass mark against measurements at 300 K. For 11 impurities that give few free carriers, r²SCAN's added thermal resistivity is typically off by a factor of 1.6, either way, where the mark was 1.5. The worst three are off by 2.5 to 3, and the conductivity itself typically by 22%. Of 21 pairs of their samples that differ clearly, 15 are in the right order. A twelfth impurity gave no result. No oxide is in that check. It's much worse for dopants that give free carriers. For five in Si, 3C-SiC and GaN, the measured added resistivity is typically four times r²SCAN's, and can be far more, probably because the carriers' own scattering is left out. So these values aren't those of a crystal with that many free carriers. The change in the force constants is cut off beyond the nearest atoms, in every method alike. Against r²SCAN's own forces for a frozen sound wave, on ten dopants, that put the bonds' part of the scattering off by about 10% in the middle of the acoustic band, and by a typical factor of 1.5 (2.7 at worst) at the lowest frequencies tested, either way. Against published calculations of 12 defects, r²SCAN's added resistivity is within 40% for nine. For three shallow dopants it's about two to four times smaller than theirs, which we haven't explained."}, "results": {"r²SCAN": {"mean_conductivity_at_300_K_without_free_carriers_W_per_m_K": {"pure": 24.6, "1e17 per cm³": 24.6, "1e18 per cm³": 24.5, "1e19 per cm³": 23.4, "1e20 per cm³": 19.1, "1e21 per cm³": 11.4}, "defects_per_cm3_that_lower_it_by": {"a tenth": 2.6e+19, "half": 7.6e+20}, "with_1e20_defects_per_cm3": {"fall_at_300_K_percent": 23, "added_thermal_resistivity_at_300_K_m_K_per_kW": 12, "conductivity_at_300_K_with_part_of_the_scattering_W_per_m_K": {"the change of mass alone": 22.9, "the change of the bonds alone": 20.0}, "other_conductivities_W_per_m_K": {"across c, at 300 K": {"pure": 27.8, "with_defects": 20.8}, "along c, at 300 K": {"pure": 18.2, "with_defects": 15.7}, "at 200 K": {"pure": 43.5, "with_defects": 30.5}, "at 400 K": {"pure": 17.2, "with_defects": 14.1}, "at 600 K": {"pure": 10.6, "with_defects": 9.22}, "with boundaries that limit free paths to 20 nm, at 300 K": {"pure": 5.76, "with_defects": 4.86}, "with boundaries that limit free paths to 100 nm, at 300 K": {"pure": 10.4, "with_defects": 7.88}, "with boundaries that limit free paths to 1000 nm, at 300 K": {"pure": 17.0, "with_defects": 12.3}}, "below_which_half_of_the_heat_is_carried_by_relaxation_times_at_300_K": {"frequency_THz": {"pure": 1.7}, "free_path_nm": {"pure": 180}}, "mean_scattering_rates_of_phonons_at_300_K_per_ns": {"0.5 THz": {"by_the_defects": 0.047, "by_their_mass_alone": 0.0023, "by_their_bonds_alone": 0.043, "in_the_pure_crystal": 1.8}, "1 THz": {"by_the_defects": 0.92, "by_their_mass_alone": 0.044, "by_their_bonds_alone": 0.77, "in_the_pure_crystal": 8.0}, "1.5 THz": {"by_the_defects": 8.6, "by_their_mass_alone": 0.31, "by_their_bonds_alone": 5.5, "in_the_pure_crystal": 21}, "2 THz": {"by_the_defects": 120, "by_their_mass_alone": 1.6, "by_their_bonds_alone": 38, "in_the_pure_crystal": 37}, "3 THz": {"by_the_defects": 63, "by_their_mass_alone": 19, "by_their_bonds_alone": 70, "in_the_pure_crystal": 130}, "4 THz": {"by_the_defects": 54, "by_their_mass_alone": 30, "by_their_bonds_alone": 48, "in_the_pure_crystal": 170}}}, "lowest_resonance": {"frequency_THz": 2.1}, "the_guest's_neighbours": [{"to": "1 O", "distance_Å": 2.0, "stretching_constant_eV_per_Å2": 11.2}, {"to": "1 O", "distance_Å": 2.05, "stretching_constant_eV_per_Å2": 8.0}, {"to": "3 O", "stretching_constant_eV_per_Å2": 3.5}], "Zn's_neighbours_in_the_pure_crystal": [{"to": "1 O", "distance_Å": 1.97, "stretching_constant_eV_per_Å2": 5.5}, {"to": "3 O", "distance_Å": 2.0, "stretching_constant_eV_per_Å2": 4.9}, {"to": "1 O", "distance_Å": 2.52, "stretching_constant_eV_per_Å2": -0.7}], "principal_stiffnesses_against_moving_that_atom_alone_eV_per_Å2": {"Ag": [11.0, 11.0, 27.4], "Zn in the pure crystal": [10.4, 10.4, 11.0]}}, "HSE06": {"mean_conductivity_at_300_K_without_free_carriers_W_per_m_K": {"pure": 25.5, "1e17 per cm³": 25.5, "1e18 per cm³": 25.3, "1e19 per cm³": 24.1, "1e20 per cm³": 19.3, "1e21 per cm³": 11.4}, "defects_per_cm3_that_lower_it_by": {"a tenth": 2.2e+19, "half": 6.7e+20}, "with_1e20_defects_per_cm3": {"fall_at_300_K_percent": 24, "added_thermal_resistivity_at_300_K_m_K_per_kW": 13, "conductivity_at_300_K_with_part_of_the_scattering_W_per_m_K": {"the change of mass alone": 23.7, "the change of the bonds alone": 20.2}, "other_conductivities_W_per_m_K": {"across c, at 300 K": {"pure": 28.7, "with_defects": 20.9}, "along c, at 300 K": {"pure": 19.1, "with_defects": 16.1}, "at 200 K": {"pure": 44.8, "with_defects": 30.4}, "at 400 K": {"pure": 17.8, "with_defects": 14.2}, "at 600 K": {"pure": 11.0, "with_defects": 9.42}, "with boundaries that limit free paths to 20 nm, at 300 K": {"pure": 5.88, "with_defects": 4.92}, "with boundaries that limit free paths to 100 nm, at 300 K": {"pure": 10.7, "with_defects": 7.92}, "with boundaries that limit free paths to 1000 nm, at 300 K": {"pure": 17.4, "with_defects": 12.2}}, "below_which_half_of_the_heat_is_carried_by_relaxation_times_at_300_K": {"frequency_THz": {"pure": 1.7}, "free_path_nm": {"pure": 180}}, "mean_scattering_rates_of_phonons_at_300_K_per_ns": {"0.5 THz": {"by_the_defects": 0.048, "by_their_mass_alone": 0.0022, "by_their_bonds_alone": 0.045, "in_the_pure_crystal": 1.7}, "1 THz": {"by_the_defects": 0.95, "by_their_mass_alone": 0.04, "by_their_bonds_alone": 0.8, "in_the_pure_crystal": 8.2}, "1.5 THz": {"by_the_defects": 9.3, "by_their_mass_alone": 0.27, "by_their_bonds_alone": 5.7, "in_the_pure_crystal": 20}, "2 THz": {"by_the_defects": 130, "by_their_mass_alone": 1.3, "by_their_bonds_alone": 39, "in_the_pure_crystal": 35}, "3 THz": {"by_the_defects": 60, "by_their_mass_alone": 15, "by_their_bonds_alone": 67, "in_the_pure_crystal": 120}, "4 THz": {"by_the_defects": 59, "by_their_mass_alone": 33, "by_their_bonds_alone": 56, "in_the_pure_crystal": 170}}}, "lowest_resonance": {"frequency_THz": 2.0}, "the_guest's_neighbours": [{"to": "1 O", "distance_Å": 1.98, "stretching_constant_eV_per_Å2": 11.0}, {"to": "1 O", "distance_Å": 2.02, "stretching_constant_eV_per_Å2": 8.5}, {"to": "2 O", "distance_Å": 2.14, "stretching_constant_eV_per_Å2": 4.0}, {"to": "1 O", "stretching_constant_eV_per_Å2": 3.0}], "Zn's_neighbours_in_the_pure_crystal": [{"to": "1 O", "distance_Å": 1.98, "stretching_constant_eV_per_Å2": 5.2}, {"to": "3 O", "distance_Å": 2.0, "stretching_constant_eV_per_Å2": 4.9}, {"to": "1 O", "distance_Å": 2.54, "stretching_constant_eV_per_Å2": -0.8}], "principal_stiffnesses_against_moving_that_atom_alone_eV_per_Å2": {"Ag": [11.9, 13.0, 29.5], "Zn in the pure crystal": [10.7, 10.7, 10.9]}}, "PBEsol": {"mean_conductivity_at_300_K_without_free_carriers_W_per_m_K": {"pure": 23.3, "1e17 per cm³": 23.3, "1e18 per cm³": 23.2, "1e19 per cm³": 22.3, "1e20 per cm³": 18.3, "1e21 per cm³": 11.1}, "defects_per_cm3_that_lower_it_by": {"a tenth": 2.8e+19, "half": 8.4e+20}, "with_1e20_defects_per_cm3": {"fall_at_300_K_percent": 21, "added_thermal_resistivity_at_300_K_m_K_per_kW": 12, "conductivity_at_300_K_with_part_of_the_scattering_W_per_m_K": {"the change of mass alone": 21.8, "the change of the bonds alone": 19.2}, "other_conductivities_W_per_m_K": {"across c, at 300 K": {"pure": 26.2, "with_defects": 19.9}, "along c, at 300 K": {"pure": 17.5, "with_defects": 15.3}, "at 200 K": {"pure": 41.0, "with_defects": 29.3}, "at 400 K": {"pure": 16.3, "with_defects": 13.5}, "at 600 K": {"pure": 10.2, "with_defects": 8.92}, "with boundaries that limit free paths to 20 nm, at 300 K": {"pure": 5.48, "with_defects": 4.64}, "with boundaries that limit free paths to 100 nm, at 300 K": {"pure": 9.81, "with_defects": 7.52}, "with boundaries that limit free paths to 1000 nm, at 300 K": {"pure": 16.0, "with_defects": 11.8}}, "below_which_half_of_the_heat_is_carried_by_relaxation_times_at_300_K": {"frequency_THz": {"pure": 1.6}, "free_path_nm": {"pure": 190}}, "mean_scattering_rates_of_phonons_at_300_K_per_ns": {"0.5 THz": {"by_the_defects": 0.048, "by_their_mass_alone": 0.0025, "by_their_bonds_alone": 0.044, "in_the_pure_crystal": 1.9}, "1 THz": {"by_the_defects": 0.91, "by_their_mass_alone": 0.048, "by_their_bonds_alone": 0.76, "in_the_pure_crystal": 8.4}, "1.5 THz": {"by_the_defects": 8.3, "by_their_mass_alone": 0.34, "by_their_bonds_alone": 5.2, "in_the_pure_crystal": 22}, "2 THz": {"by_the_defects": 120, "by_their_mass_alone": 2.1, "by_their_bonds_alone": 37, "in_the_pure_crystal": 40}, "3 THz": {"by_the_defects": 66, "by_their_mass_alone": 25, "by_their_bonds_alone": 74, "in_the_pure_crystal": 120}, "4 THz": {"by_the_defects": 47, "by_their_mass_alone": 26, "by_their_bonds_alone": 43, "in_the_pure_crystal": 190}}}, "lowest_resonance": {"frequency_THz": 2.1}, "the_guest's_neighbours": [{"to": "1 O", "distance_Å": 2.0, "stretching_constant_eV_per_Å2": 10.7}, {"to": "1 O", "distance_Å": 2.04, "stretching_constant_eV_per_Å2": 8.2}, {"to": "2 O", "distance_Å": 2.16, "stretching_constant_eV_per_Å2": 3.7}, {"to": "1 O"}], "Zn's_neighbours_in_the_pure_crystal": [{"to": "1 O", "distance_Å": 1.97, "stretching_constant_eV_per_Å2": 5.4}, {"to": "3 O", "distance_Å": 2.0, "stretching_constant_eV_per_Å2": 4.7}, {"to": "1 O", "distance_Å": 2.52, "stretching_constant_eV_per_Å2": -0.7}], "principal_stiffnesses_against_moving_that_atom_alone_eV_per_Å2": {"Ag": [10.7, 10.8, 27.3], "Zn in the pure crystal": [10.0, 10.0, 10.5]}}}, "structure": {"host": {"cell_in_Å": {"r²SCAN": {"a": 3.317, "c": 25.809}, "HSE06": {"a": 3.313, "c": 25.837}, "PBEsol": {"a": 3.317, "c": 25.791}}, "sites_in_r²SCAN": [["Zn", "3a", 0.0, 0.0, -0.0004], ["In", "3a", 0.0, 0.0, 0.2153], ["Ga", "3a", 0.0, 0.0, 0.4313], ["O", "3a", 0.0, 0.0, 0.0973], ["O", "3a", 0.0, 0.0, 0.3548], ["O", "3a", 0.0, 0.0, 0.507], ["O", "3a", 0.0, 0.0, 0.9232]], "starting_structure": "a calculated one from the Materials Project"}, "the_guest's_place_in_r²SCAN_as_fractions_of_the_cell": [0.0, 0.0, 0.005], "nearby_atoms_in_r²SCAN_in_Å_from_the_guest_with_x_along_a_and_y_in_the_plane_of_a_and_b": [["Ag", 0.0, 0.0, 0.0], ["O", 0.0, 0.0, -2.0], ["O", 0.0, 0.0, 2.05], ["O", -1.85, -1.07, 0.42], ["O", 0.0, 2.14, 0.42], ["O", 1.85, -1.07, 0.42], ["Ga", -1.74, -1.01, 2.37], ["Ga", 0.0, 2.01, 2.38], ["Ga", 1.74, -1.01, 2.37], ["Zn", 1.69, -2.96, -0.16], ["Zn", 1.72, 2.94, -0.17], ["Zn", -1.72, 2.94, -0.17], ["Zn", 3.41, 0.02, -0.16], ["Zn", -3.41, 0.02, -0.16], ["Zn", -1.69, -2.96, -0.17]]}, "notes": {"on all the methods": ["These values are for this defect alone, spread at random, with no clusters or precipitates. The higher concentrations may be far more than the crystal can dissolve.", "A charged defect comes with free carriers or with other defects that balance its charge, and their own scattering is left out, as is any heat that carriers conduct. For a shallow dopant, the free carriers can scatter more than the dopant does.", "The charge's pull on the ions is included only within the supercell. In 16 tests in r²SCAN, carrying it on to 11 Å by Coulomb's law typically raised the added resistivity by about 10% (from −4 to +21%), so it's probably a little low here, unless other charges screen that pull. The rates at the lowest frequencies typically rose by half, and at most nearly threefold, while some others fell. In 56 more tests it moved the lowest resonance by over 10% in about a tenth, and at most by a factor of two.", "In r²SCAN the defect has less symmetry in the small supercell than in the large one. So where HSE06 and PBEsol split neighbours or stiffnesses that are alike in r²SCAN, that's probably their small supercell's doing.", "Spin–orbit coupling is left out.", "In r²SCAN, the added resistivity at 1e20 per cm³ changes by 0.23% without the finest mesh of wavevectors, by relaxation times, and by 0.14% if the second neighbours' own force constants come from the strain alone.", "The real material's atoms are disordered, which scatters phonons strongly. This ordered model conducts much better, so a defect lowers its conductivity by a larger share.", "The pure crystal's own force constants and scattering rates were calculated once beforehand, in 1,491 core-hours, which the runs below leave out.", "VASP prints its BRMIX warning once in a charged cell's first, rough run, since that starts from neutral atoms' density. That one is harmless."]}, "run_times": ["r²SCAN relaxation in VASP (63 atoms): 777 s on 16 vCPUs (AMD EPYC).", "r²SCAN force constants in VASP, 2 runs (63 atoms): 2,520 to 2,912 s each on 16 vCPUs (AMD EPYC).", "the change in the force constants, and the supercell's stability, 4 runs: 2 s each on 4 vCPUs (AMD EPYC, Intel Xeon).", "r²SCAN relaxation in VASP (175 atoms): 1,787 s on 32 vCPUs (Intel Xeon).", "r²SCAN force constants in VASP, 4 runs (175 atoms): 2,656 to 3,126 s each on 32 vCPUs (AMD EPYC, Intel Xeon).", "the T-matrix, and the Boltzmann equation in phono3py, 3 runs: 180 to 309 s each on 16 vCPUs (AMD EPYC, Intel Xeon).", "the scattering's phase shifts, for any resonances, 3 runs: 68 to 92 s each on 16 vCPUs (AMD EPYC).", "HSE06 relaxation in VASP (63 atoms): 1,444 s on 16 vCPUs (Intel Xeon).", "HSE06 force constants in VASP, 5 runs (63 atoms): 2,020 to 2,472 s each on 16 vCPUs (AMD EPYC, Intel Xeon).", "PBEsol relaxation in VASP (63 atoms): 205 s on 16 vCPUs (Intel Xeon).", "PBEsol force constants in VASP (63 atoms): 2,475 s on 16 vCPUs (AMD EPYC)."]}